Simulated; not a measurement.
{"formula": "BiInS2", "space_group": "R-3m", "property": "Bader charges", "method": {"name": "r²SCAN+rVV10, with Bader's analysis of the density", "program": "our DFT code", "known_error": "In our tests on over 100 crystals, our DFT code's and VASP's mean charges of an element differed by 0.01 e in the median, and by about 0.3 e at most, in perchlorates, where our DFT code's match a calculation with all the electrons."}, "notes": ["A Bader charge is not an oxidation state: in a salt it's usually smaller, and in an alloy it also counts how the atoms share the space.", "Our own script averages the atoms' charges, and gives any maximum of the density on a bond between two like atoms of a non-metal or metalloid to those atoms.", "Electrons between the atoms, as in an electride, count as an atom's unless the density has a maximum there.", "The values leave out spin–orbit coupling.", "The remaining notes are on the crystal's structure and ground state.", "The ground state's two gaps alone don't show whether spin–orbit coupling has inverted the bands."], "caution": "The crystal's structure or ground state is in some doubt; see the notes after the results.", "values": {"mean_charges_e": {"Bi": 1.26, "In": 0.74, "S": -1.0}, "mean_basin_volumes_Å3": {"Bi": 22.7, "In": 25.3, "S": 27.1}}, "structure": {"cell": {"a": 4.097, "c": 21.12}, "sites": [["Bi", "3a", 0, 0, 0], ["In", "3b", 0, 0, 0.5], ["S", "6c", 0, 0, 0.2576]], "relaxed_in": "r²SCAN+rVV10", "starting_structure": "a calculated one from the Alexandria database"}, "ground_state": {"method": "r²SCAN+rVV10", "program": "our DFT code", "energy_above_hull_meV_per_atom": 166, "magnetic_order": "none"}, "notes_on_the_results": {"notes": ["The remaining notes are on the crystal's structure and ground state.", "Another structure of this formula, one from Alexandria in space group P2_1/m, lies 136 meV per atom below the crystal.", "The ground state's bands, in r²SCAN+rVV10, touch or overlap only slightly, and that functional can close a real gap."]}, "run_times": {"this_property": ["Our DFT code, r²SCAN+rVV10 single point with Bader charges (4 atoms, 400 k-points): 7 s on 4 vCPUs (AMD EPYC)."]}}